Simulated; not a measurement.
{"formula": "Mn(H2SO4)2(HSO4)2", "space_group": "P2_1/c", "property": "electronic permittivity and Born charges", "method": {"name": "HSE06 perturbation theory, with the ions held, on the structure from r²SCAN+U+rVV10 (U = 1.7 eV on Mn), in its magnetic order", "program": "dft", "known_error": "In our tests of HSE06 on 15 magnetic insulators, beside four in which it gave no value or didn't finish, the electronic permittivity was typically 6% from the measured one, and no crystal's mean error was much over 10%, except in two compounds of Eu, whose values were 20 and 51% too high, but no tested crystal was molecular or hydrogen-bonded or was made of layers or chains."}, "notes": ["The indices and the reflectance, at normal incidence, hold well below the gap and above the vibrations, and the polarisability is by Clausius and Mossotti's relation. A single permittivity is a mean over directions, and the single index and the reflectance follow from the mean electronic permittivity. The principal indices are listed lowest first, and the birefringence is their spread.", "Tensors have x along a and y in the plane of a and b, and a Born tensor is that of the atom at its site's listed position, with a row for each direction of the field. An element's sites are numbered in the structure's order.", "The structure's stability wasn't tested in HSE06.", "The remaining notes are on the crystal's structure and ground state.", "In our tests on oxides of divalent Mn or Ni, the gap in r²SCAN with a U was mostly too narrow, by up to 1.8 eV.", "r²SCAN+U+rVV10 can choose the wrong magnetic order, or give one to a crystal that really has none."], "caution": "The crystal's structure or ground state is in some doubt; see the notes after the results.", "structure": {"cell": {"a": 5.104, "b": 15.274, "c": 7.752, "beta": 104.93}, "sites": [["Mn", "2a", 0, 0, 0], ["H", "4e", 0.1539, 0.2267, 0.7915], ["H", "4e", 0.2745, 0.5254, 0.0875], ["H", "4e", 0.4566, 0.7404, 0.8662], ["S", "4e", 0.1407, 0.6698, 0.2498], ["S", "4e", 0.4173, 0.0858, 0.7497], ["O", "4e", 0.0258, 0.1137, 0.1726], ["O", "4e", 0.0328, 0.2429, 0.3584], ["O", "4e", 0.2855, 0.6302, 0.1335], ["O", "4e", 0.2678, 0.0397, 0.5734], ["O", "4e", 0.3005, 0.0576, 0.8925], ["O", "4e", 0.2947, 0.5661, 0.7144], ["O", "4e", 0.3378, 0.7151, 0.4079], ["O", "4e", 0.36, 0.179, 0.7071]], "relaxed_in": "r²SCAN+U+rVV10 (U = 1.7 eV on Mn)", "starting_structure": "a calculated one from the Materials Project"}, "values": {"electronic_permittivity": 2.35, "refractive_index": 1.53, "principal_refractive_indices": [1.491, 1.542, 1.564], "birefringence": 0.072, "reflectance_below_the_gap": 0.044, "electronic_polarisability_Å3_per_formula_unit": 21.6, "electronic_permittivity_tensor": [[2.36, 0, -0.05], [0, 2.45, 0], [-0.05, 0, 2.24]], "born_charges_e": [{"site": "Mn", "mean": 2.64, "tensor": [[2.8, -0.37, 0.03], [0.01, 2.6, 0.02], [-0.29, -0.05, 2.51]]}, {"site": "H1", "mean": 0.85, "tensor": [[1.23, -0.57, -0.43], [-0.88, 0.93, 0.49], [-0.09, 0.1, 0.38]]}, {"site": "H2", "mean": 0.77, "tensor": [[0.42, -0.3, -0.1], [-0.08, 1.49, 0.17], [-0.03, 0, 0.4]]}, {"site": "H3", "mean": 0.88, "tensor": [[1.05, -0.67, -0.29], [-0.86, 1.18, 0.37], [-0.15, 0.16, 0.42]]}, {"site": "S1", "mean": 3.43, "tensor": [[3.38, -0.04, 0.26], [0.06, 3.7, 0.2], [-0.23, -0.14, 3.22]]}, {"site": "S2", "mean": 3.62, "tensor": [[3.57, 0.12, -0.17], [-0.06, 3.9, -0.07], [0.16, -0.09, 3.39]]}, {"site": "O1", "mean": -1.33, "tensor": [[-1.25, 0.44, 0.31], [0.53, -1.6, -0.52], [0.43, -0.51, -1.13]]}, {"site": "O2", "mean": -1.29, "tensor": [[-1.38, -0.7, -0.08], [-0.83, -1.61, -0.1], [-0.19, -0.36, -0.87]]}, {"site": "O3", "mean": -1.27, "tensor": [[-1.15, 0.34, 0.36], [0.37, -1.54, -0.48], [0.41, -0.26, -1.11]]}, {"site": "O4", "mean": -1.24, "tensor": [[-0.8, -0.3, -0.17], [-0.18, -1.6, -0.47], [-0.23, -0.47, -1.34]]}, {"site": "O5", "mean": -1.44, "tensor": [[-1.68, -0.42, 0.74], [-0.39, -1.14, 0.37], [0.65, 0.35, -1.5]]}, {"site": "O6", "mean": -1.42, "tensor": [[-2.08, -0.38, -0.42], [-0.34, -1.05, -0.2], [-0.42, -0.2, -1.12]]}, {"site": "O7", "mean": -1.27, "tensor": [[-1.29, -0.61, -0.32], [-0.71, -1.41, -0.29], [-0.24, -0.23, -1.1]]}, {"site": "O8", "mean": -1.62, "tensor": [[-1.44, 0.06, 0.3], [0.2, -2.56, 0.3], [0.08, 0.32, -0.88]]}]}, "ground_state": {"method": "r²SCAN+U+rVV10", "program": "dft", "energy_above_hull_meV_per_atom": 0, "magnetic_order": "ferromagnetic", "kind_of_order_is_decided_in_this_method": false}, "notes_on_the_results": {"notes": ["The remaining notes are on the crystal's structure and ground state.", "The magnetic order is undecided, since the lowest states are too close to rank with confidence.", "The gap depends on the order: in r²SCAN+U+rVV10 and on the same k-points, another state, with opposed spins and no net moment, has a gap that is 0.24 eV wider."]}, "run_times": {"this_property": ["HSE06 single point (54 atoms, 6 k-points, spin-polarised): 85 s on 16 vCPUs (Intel Xeon).", "HSE06 DFPT permittivity and Born charges with their ground state (54 atoms, 6 k-points, further k-points of its own for the field's response, spin-polarised): 17 min on 32 vCPUs (Intel Xeon).", "Together these used 9.5 vCPU-hours."]}}